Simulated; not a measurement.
{"material": "amorphous Si₈₁Ba₁₉ oxide", "family": "silicate glasses and oxynitrides", "design": {"base": "Si", "second": "Ba", "second_percent": 19, "third": null, "third_percent": 0, "fourth": null, "fourth_percent": 0, "nitrogen": 0}, "nominal_atomic_percent": {"Ba": 6.76, "O": 64.41, "Si": 28.83}, "method": "One cell of this glass, which learned potentials quenched from the melt and DFT then relaxed. One cell's values scatter about the glass's. Springs kept the hot anions from pairing. So fast a quench leaves more disorder than a real glass has, and the composition may really crystallise or unmix. VASP then calculated the cells in r²SCAN+rVV10 at one k-point, without spin. A cell counts as relaxed if no force is over 0.15 eV/Å. A learned potential proposes how the ions follow a strain or a field, and directions in which it slides are pinned. That can leave one cell's modulus a fifth too high. The moduli are Voigt's averages, an upper bound. Neighbours are counted within 1.32 times the cation's usual distance to its three nearest anions, and their means are over the cations. The mean bond length averages each kind of bond's median. The formation energy is from the elements' crystals and molecules, whose runs had their own cutoff and k-meshes, with no correction. The electrons' responses are plain r²SCAN's. The spectrum is of independent electrons on a finer mesh, with the empty bands raised by HSE06's shift. Tauc's line is fitted where α is 30,000 to 200,000 per cm, and no gap is given where it ends well below the cells' lowest transitions. The index is at 633 nm, from ε∞ in a finite field, with that spectrum's dispersion.", "check_against_measurements": {"summary": "Against measurements on dense films and bulk glasses of oxides and oxynitrides, this method's mean error, and its root-mean-square error in a change, were: density 1% low and 5% (45 cases); Young's modulus 18% low and 21% (29 cases); index 1% high and 3% (34 cases); dielectric constant κ 3% low and 37% (76 cases); Tauc gap 13% low and 23% (31 cases, and 1 with no value). Over amorphous materials of all sorts, they were 1% high and 2% for 50 bond lengths, and 1% high and 13% for 53 coordination numbers. No formation energy or thermal conductivity was compared.", "properties": {"density": {"bar": "met", "least_change_taken_as_resolved": "12%"}, "Young's modulus": {"bar": "missed, with an error in a change of 21% (23% among films), against a bar of 11% and 64% for predicting no change", "least_change_taken_as_resolved": "26%"}, "refractive index": {"bar": "missed, with an error in a change of 4.1% among films, against a bar of 3.5% and 19% for predicting no change", "least_change_taken_as_resolved": "7%"}, "dielectric constant κ": {"bar": "missed, with an error in a change of 37% (45% among films), against a bar of 15% and 90% for predicting no change", "least_change_taken_as_resolved": "57%"}, "Tauc gap": {"bar": "missed, with an error in a change of 23%, against a bar of 9% and 39% for predicting no change", "least_change_taken_as_resolved": "26%"}, "mean bond length": {"bar": "missed, with an error in a change of 2.7% among films, against a bar of 2% and 22% for predicting no change", "least_change_taken_as_resolved": "4%"}, "mean coordination number": {"bar": "missed, with an error in a change of 13% (15% among films), against a bar of 10% and 69% for predicting no change", "least_change_taken_as_resolved": "17%"}}}, "atoms_in_the_cell": {"Ba": 7, "O": 65, "Si": 29}, "density_g_per_cm3": 3.216, "youngs_modulus_gpa": 72.37, "mean_coordination": 4.75, "mean_bond_length_angstrom": 2.016, "formation_energy_ev_per_atom": -3.068, "bulk_modulus_gpa": 47.385, "shear_modulus_gpa": 29.054, "failures": [], "structure_from_the_learned_potential": {"cubic_cell_side_angstrom": 11.345, "positions_angstrom": {"Ba": [[2.233, 5.653, 4.122], [3.619, 3.637, 7.346], [6.272, 9.472, 0.025], [7.251, 0.569, 7.97], [10.012, 10.258, 10.596], [3.094, 0.06, 9.52], [9.519, 0.295, 3.21]], "O": [[11.065, 2.571, 4.203], [1.012, 10.464, 7.299], [6.235, 5.177, 6.657], [9.07, 3.556, 2.894], [8.023, 6.883, 1.375], [3.862, 1.748, 0.17], [9.666, 10.983, 7.672], [4.207, 7.156, 4.665], [2.147, 1.517, 4.878], [5.354, 9.95, 8.891], [1.363, 3.747, 5.988], [7.039, 0.283, 4.762], [2.68, 9.723, 2.85], [1.53, 6.841, 0.659], [5.294, 7.617, 7.441], [3.433, 6.201, 10.336], [4.786, 1.43, 5.138], [6.945, 2.693, 5.952], [5.86, 9.988, 6.394], [5.642, 7.04, 2.453], [1.783, 8.868, 5.222], [3.798, 1.5, 2.777], [1.844, 2.821, 1.787], [0.171, 10.368, 3.678], [1.296, 7.883, 7.572], [6.795, 4.627, 1.799], [2.037, 0.3, 1.143], [6.733, 2.391, 3.321], [7.713, 6.814, 8.135], [7.278, 4.705, 4.328], [5.87, 6.407, 0.019], [0.222, 4.401, 2.311], [1.737, 4.44, 11.276], [0.002, 1.381, 6.435], [0.171, 0.784, 9.044], [10.53, 5.153, 4.54], [9.028, 1.259, 1.004], [0.991, 6.15, 9.433], [8.501, 2.875, 10.225], [3.725, 9.824, 0.297], [2.058, 2.508, 8.854], [10.417, 7.794, 1.018], [9.102, 5.457, 9.806], [10.793, 3.421, 9.079], [10.484, 4.143, 0.242], [3.768, 3.671, 4.472], [8.828, 4.538, 6.455], [11.152, 5.782, 7.066], [4.85, 4.028, 10.964], [10.247, 7.592, 8.746], [0.583, 2.193, 11.119], [3.379, 9.456, 7.266], [7.819, 0.245, 10.298], [1.105, 9.367, 0.747], [5.775, 9.31, 3.839], [5.133, 1.964, 9.234], [8.521, 9.574, 1.545], [8.296, 8.165, 10.295], [5.458, 5.509, 8.936], [9.313, 7.086, 5.841], [8.153, 9.445, 5.117], [9.259, 7.816, 3.392], [6.472, 2.036, 0.271], [0.917, 7.883, 2.974], [6.936, 7.247, 4.738]], "Si": [[0.629, 7.94, 1.375], [9.013, 8.09, 1.805], [6.309, 1.743, 4.742], [6.64, 10.048, 4.984], [0.645, 3.561, 0.803], [7.339, 4.305, 5.875], [4.972, 9.204, 7.544], [8.813, 7.01, 9.354], [1.338, 9.335, 3.726], [0.839, 2.364, 5.436], [7.481, 3.809, 3.0], [0.233, 6.851, 8.205], [2.517, 10.104, 1.273], [9.711, 3.984, 10.19], [8.011, 1.6, 11.19], [6.23, 6.356, 7.791], [10.558, 3.932, 3.452], [6.592, 6.201, 1.46], [4.886, 5.522, 10.442], [3.532, 2.122, 4.254], [2.866, 1.65, 1.459], [11.124, 0.212, 7.532], [5.514, 7.639, 3.976], [1.845, 9.179, 6.789], [5.148, 2.439, 10.766], [9.973, 5.613, 5.991], [8.43, 7.871, 4.758], [0.611, 2.336, 9.498], [1.892, 5.911, 10.744]]}}, "structure_relaxed_by_dft": {"cubic_cell_side_angstrom": 11.329, "positions_angstrom": {"Ba": [[2.306, 5.603, 3.985], [3.596, 3.683, 7.324], [6.28, 9.517, 0.044], [7.243, 0.592, 7.96], [10.004, 10.214, 10.554], [3.083, 0.073, 9.458], [9.507, 0.303, 3.233]], "O": [[11.072, 2.564, 4.173], [1.014, 10.448, 7.302], [6.213, 5.165, 6.641], [9.067, 3.572, 2.914], [7.961, 6.93, 1.351], [3.812, 1.75, 0.139], [9.64, 10.964, 7.606], [4.205, 7.137, 4.733], [2.158, 1.502, 4.867], [5.368, 9.961, 8.893], [1.386, 3.762, 5.927], [7.052, 0.271, 4.752], [2.677, 9.688, 2.824], [1.601, 6.804, 0.728], [5.274, 7.609, 7.46], [3.414, 6.182, 10.26], [4.788, 1.369, 5.105], [6.929, 2.687, 5.922], [5.865, 9.962, 6.389], [5.619, 6.947, 2.529], [1.811, 8.871, 5.221], [3.779, 1.46, 2.744], [1.81, 2.801, 1.786], [0.177, 10.352, 3.686], [1.3, 7.861, 7.564], [6.814, 4.609, 1.758], [2.005, 0.279, 1.112], [6.729, 2.376, 3.298], [7.714, 6.831, 8.08], [7.234, 4.703, 4.298], [5.798, 6.419, 0.057], [0.221, 4.421, 2.296], [1.741, 4.425, 11.253], [0.022, 1.392, 6.418], [0.142, 0.789, 9.019], [10.555, 5.143, 4.558], [8.969, 1.339, 1.06], [0.934, 6.207, 9.495], [8.447, 2.916, 10.231], [3.703, 9.8, 0.259], [2.022, 2.527, 8.822], [10.413, 7.685, 1.03], [9.072, 5.484, 9.778], [10.735, 3.424, 9.055], [10.463, 4.176, 0.229], [3.819, 3.629, 4.437], [8.81, 4.525, 6.427], [11.123, 5.741, 7.129], [4.822, 4.027, 10.944], [10.218, 7.634, 8.729], [0.542, 2.199, 11.096], [3.382, 9.456, 7.282], [7.841, 0.263, 10.295], [1.08, 9.316, 0.748], [5.801, 9.263, 3.839], [5.1, 1.962, 9.196], [8.605, 9.573, 1.55], [8.253, 8.18, 10.272], [5.508, 5.503, 8.943], [9.354, 7.081, 5.855], [8.177, 9.429, 5.115], [9.233, 7.745, 3.393], [6.42, 2.015, 0.261], [0.909, 7.86, 3.001], [6.94, 7.228, 4.812]], "Si": [[0.633, 7.886, 1.398], [9.02, 8.061, 1.812], [6.308, 1.723, 4.718], [6.657, 10.02, 4.986], [0.627, 3.565, 0.795], [7.315, 4.302, 5.847], [4.978, 9.201, 7.552], [8.783, 7.034, 9.321], [1.346, 9.319, 3.731], [0.855, 2.363, 5.408], [7.474, 3.798, 2.979], [0.215, 6.863, 8.218], [2.497, 10.068, 1.246], [9.668, 4.012, 10.172], [7.982, 1.626, 11.191], [6.229, 6.352, 7.769], [10.558, 3.94, 3.45], [6.563, 6.189, 1.47], [4.874, 5.521, 10.418], [3.549, 2.079, 4.23], [2.832, 1.629, 1.436], [11.104, 0.211, 7.501], [5.519, 7.599, 4.033], [1.855, 9.166, 6.789], [5.108, 2.438, 10.734], [9.982, 5.594, 6.006], [8.443, 7.848, 4.782], [0.575, 2.34, 9.472], [1.893, 5.908, 10.747]]}}, "run_times": ["melt and quench on the learned potential PET-MAD-S 1.6 (with VASP's single points, to correct its pressure), 6 runs (99 to 101 atoms): 5,022 to 6,612 s each on 4 vCPUs (AMD EPYC).", "r²SCAN+rVV10 relaxation in VASP, 6 runs (99 to 101 atoms): 359 to 1,513 s each on 16 vCPUs (AMD EPYC, Intel Xeon).", "r²SCAN response to a field in VASP, 4 runs (99 to 101 atoms): 943 to 3,124 s each on 16 vCPUs (AMD EPYC, Intel Xeon).", "r²SCAN+rVV10 force constants in VASP, 4 runs (99 to 101 atoms): 299 to 1,039 s each on 16 vCPUs (AMD EPYC, Intel Xeon).", "r²SCAN+rVV10 elastic constants in VASP, 6 runs (99 to 101 atoms): 711 to 1,891 s each on 16 vCPUs (AMD EPYC, Intel Xeon).", "HSE06 levels in VASP, 4 runs (99 to 101 atoms): 129 to 239 s each on 16 vCPUs (AMD EPYC, Intel Xeon).", "r²SCAN optical spectrum in VASP, 4 runs (99 to 101 atoms): 282 to 1,017 s each on 16 vCPUs (AMD EPYC).", "r²SCAN response to a field in VASP (again, by damped steps, as the Born charges had missed their sum rule), 2 runs (99 to 101 atoms): 959 to 4,620 s each on 16 vCPUs (AMD EPYC)."]}